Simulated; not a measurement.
{"formula": "Ba2YHO3", "space_group": "P4/nmm", "property": "relaxed structure and formation energy", "method": {"name": "r²SCAN", "program": "dft", "known_error": "On oxides and halides in our tests, it missed measured formation enthalpies by 0.07 eV per atom and volumes by 1% on average. Its competing phases and elements may have used any of our builds. Put on one zero, their energies agreed within 0.13 meV per atom in nine of ten, but about one magnetic run in fifty ended in another state."}, "notes": ["A learned potential took the relaxation's first steps, and DFT finished it. No distortion of lower symmetry was looked for, except any that an order of spins or orbitals brings, so the crystal may be unstable against one.", "The hull is built from a list of measured and predicted phases of these elements, in the same method. Most of those were relaxed by a learned potential and then loosely by DFT, which in a few left the potential's cell as it was.", "In our tests the cohesive energies of 22 transition metals missed by 0.4 eV per atom on average, and a compound carries its elements' errors in proportion.", "A label such as Ba1 counts that element's sites, in the structure's order.", "The formation energy is relative to bcc Ba, hcp Y (ferromagnetic in r²SCAN, unlike the real metal; the moments lower that metal by about 40 meV per Y atom), O₂ molecules and H₂ molecules.", "Our list of phases has no other structure of this formula, so none was compared.", "The gap in r²SCAN is typically 20 to 30% too narrow, by our tests."], "values": {"formation_energy_eV_per_atom": -2.733, "energy_above_hull_meV_per_atom": 0, "cohesive_energy_eV_per_atom": 5.45, "band_gap_eV": 3.74, "gap_is_direct": false, "least_direct_gap_eV": 3.8, "density_g_per_cm3": 5.17, "volume_Å3_per_atom": 18.93, "magnetic_order": "none", "dimensions_of_bonding": 3, "is_polar": false, "nearest_neighbours_Å": {"Y–O": 2.17, "Ba–O": 2.5, "Y–H": 2.58}, "neighbours": {"Ba1": "9 O (1 at 2.50, 4 at 3.10 and 4 at 3.11 Å)", "Ba2": "4 O at 2.71 Å and 5 H (1 at 2.82 and 4 at 3.16 Å)", "Y": "5 O (1 at 2.17 and 4 at 2.21 Å) and 1 H at 2.58 Å [YO₅H octahedron, uneven bonds, angles 81 to 99°]", "O1": "1 Y at 2.17 Å and 5 Ba (1 at 2.50 and 4 at 3.10 Å)", "O2": "2 Y at 2.21 Å (163° apart) and 4 Ba (2 at 2.71 and 2 at 3.11 Å)", "H": "1 Y at 2.58 Å and 5 Ba (1 at 2.82 and 4 at 3.16 Å)"}, "shortest_distances_of_other_pairs_Å": {"Ba–Y": 3.62, "Ba–Ba": 3.81}, "lowest_mixture_of_other_formulas": [{"formula": "Ba3Y2H2O5", "space_group": "Imm2", "share_of_atoms": 0.857, "formation_energy_eV_per_atom": -2.715, "structure_is_by_analogy": true}, {"formula": "BaO", "space_group": "Fm-3m", "share_of_atoms": 0.143, "formation_energy_eV_per_atom": -2.759, "structure_is_from": "the Materials Project"}], "energy_above_that_mixture_meV_per_atom": -11}, "structure": {"origin_choice": 2, "cell": {"a": 4.371, "c": 13.874}, "sites": [["Ba", "2c", 0.25, 0.25, 0.1004], ["Ba", "2c", 0.25, 0.25, 0.375], ["Y", "2c", 0.25, 0.25, 0.7638], ["O", "2c", 0.25, 0.25, 0.9204], ["O", "4f", 0.75, 0.25, 0.2599], ["H", "2c", 0.25, 0.25, 0.5781]], "relaxed_in": "r²SCAN", "before_relaxation": {"source": "a guess, made by putting other elements into another crystal's structure, and relaxing or resizing it with learned potentials", "space_group": "P4/nmm", "origin_choice": 2, "cell": {"a": 4.371, "c": 13.817}, "sites": [["Ba", "2c", 0.25, 0.25, 0.1001], ["Ba", "2c", 0.25, 0.25, 0.3766], ["Y", "2c", 0.25, 0.25, 0.7627], ["O", "2c", 0.25, 0.25, 0.9199], ["O", "4f", 0.75, 0.25, 0.2616], ["H", "2c", 0.25, 0.25, 0.5784]]}}, "notes_on_the_results": {"notes": ["Through its 9 O, Ba1 shares faces with 5 Ba and 4 Y, edges with 4 Ba, and corners with 8 Ba and 1 Y. Through its 4 O and 5 H, Ba2 shares faces with 5 Ba and 4 Y, edges with 4 Ba, and corners with 8 Ba and 1 Y. Through its 5 O and 1 H, Y shares faces with 8 Ba, and corners with 2 Ba and 4 Y (Y–O–Y 163°).", "The relaxed crystal is itself among the listed phases, one built by analogy with a form of Ba₂YO₃Cl.", "No moments survive from a start with parallel spins.", "The band gap is indirect, from a point near k = (0.11, 0.1, 0) to Γ. At their nearest, the two edges' k-points lie 0.22 Å⁻¹ apart. The least direct gap lies at Γ. Here k is in the reciprocal axes of the conventional cell."]}, "run_times": {"relaxation_and_ground_state": ["The learned potential PET-MAD, first guess at the structure, which DFT may not use (14 atoms): 9 s on 4 vCPUs (AMD EPYC).", "r²SCAN single point, 2 runs (14 atoms): 8 s (144 k-points) and 11 s (32 k-points, spin-polarised) on 4 vCPUs (AMD EPYC).", "r²SCAN relaxation (14 atoms, 32 k-points, 6 steps): 10 s on 4 vCPUs (AMD EPYC).", "r²SCAN single point with band energies, 4 runs (14 atoms, 32 k-points): from 6 s to 9 s (both of those: bands at 10 k-points) on 4 vCPUs (AMD EPYC), summing to 32 s.", "Together these used 4.7 vCPU-minutes."]}}